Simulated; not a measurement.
{"formula": "ZrTe", "space_group": "P-6m2", "property": "Seebeck coefficient against doping and temperature", "of": {"carriers": "electrons"}, "method": {"name": "Boltzmann equation at a constant relaxation time, on HSE06's bands with spin–orbit coupling, as our own script fitted them to its levels and r²SCAN's", "program": "The DFT code and BoltzTraP2 26.3.1", "known_error": "In our tests on five undoped semimetals at 300 K, it had the wrong sign in two, and missed the measured coefficients by 8 to 79 μV/K, while it gave another, Fe₂VAl, a false gap of about 1 eV. Our only test on a doped crystal whose bands overlap by over 0.1 eV in r²SCAN was Cu₃SbSe₄, which is really a semiconductor, and there it missed measured coefficients by up to 370 μV/K."}, "notes": ["BoltzTraP2 interpolated the bands from 413 k-points that symmetry leaves distinct, and misses further points near the edges by about 1 meV.", "Each mass is that of one parabolic band with as many electrons and the same conductivity or Seebeck coefficient. Those are of the electrons alone, and count the undoped crystal's own among them.", "The values without an axis are for grains of all orientations side by side.", "While one sign of carrier conducts, the coefficient depends on how the relaxation time changes with energy, and not on its length. The second set of values has scattering in proportion to the density of states, which in doped crystals missed measurements by more, nearly always falling short, and sometimes had the wrong sign. Among undoped semimetals it had the measured sign in CoSi, NbP, NbAs and TaAs, but on r²SCAN's bands not in Fe₂VAl.", "Doping only moves the Fermi level in the static crystal's bands, which is crude at 10²¹ per cm³. Phonon drag and polarons are left out, and whether the crystal can be so doped or so heated isn't calculated."], "caution": "Some of these results are doubtful; see the notes after them.", "values": {"net_doping_per_cm3": [1e+18, 1e+19, 1e+20, 1e+21], "seebeck_coefficient_microvolt_per_K": {"300 K": [26, 25, 18, -61], "600 K": [38, 36, 22, -96], "900 K": [32, 31, 15, -113]}, "seebeck_coefficient_with_scattering_by_density_of_states_microvolt_per_K": {"300 K": [84, 85, 89, -32], "600 K": [64, 65, 73, -23], "900 K": [56, 56, 60, 5]}, "seebeck_coefficient_by_axis_microvolt_per_K": {"a": {"300 K": [22, 21, 3, -55], "600 K": [36, 33, 11, -95], "900 K": [35, 33, 12, -114]}, "c": {"300 K": [29, 30, 33, -75], "600 K": [40, 40, 36, -99], "900 K": [28, 28, 18, -109]}}, "conductivity_over_relaxation_time_1e18_per_ohm_m_s": {"300 K": [19, 19, 18, 32], "600 K": [23, 23, 22, 35], "900 K": [29, 29, 28, 41]}, "conductivity_over_relaxation_time_by_axis_1e18_per_ohm_m_s": {"a": {"300 K": [14, 14, 13, 33], "600 K": [19, 19, 18, 36], "900 K": [26, 26, 25, 40]}, "c": {"300 K": [30, 29, 27, 28], "600 K": [32, 32, 29, 34], "900 K": [36, 36, 35, 43]}}, "undoped_seebeck_coefficient_microvolt_per_K": {"300 K": 26, "600 K": 38, "900 K": 33}, "undoped_seebeck_coefficient_with_scattering_by_density_of_states_microvolt_per_K": {"300 K": 84, "600 K": 64, "900 K": 56}, "undoped_seebeck_coefficient_by_axis_microvolt_per_K": {"a": {"300 K": 23, "600 K": 36, "900 K": 36}, "c": {"300 K": 29, "600 K": 40, "900 K": 28}}, "undoped_conductivity_over_relaxation_time_1e18_per_ohm_m_s": {"300 K": 19, "600 K": 23, "900 K": 29}, "undoped_conductivity_over_relaxation_time_by_axis_1e18_per_ohm_m_s": {"a": {"300 K": 14, "600 K": 19, "900 K": 26}, "c": {"300 K": 30, "600 K": 32, "900 K": 36}}, "undoped_carriers_of_each_sign_per_cm3": {"300 K": 1e+20, "600 K": 1.5e+20, "900 K": 2.3e+20}, "fermi_level_above_the_conduction_band_bottom_eV": {"300 K": [0.0, 0.0, 0.02, 0.19], "600 K": [-0.01, -0.01, 0.01, 0.18], "900 K": [-0.03, -0.02, 0.0, 0.16]}, "conductivity_mass_in_electron_masses": {"300 K": [1.4, 1.4, 1.3, 0.91], "600 K": [1.1, 1.1, 1.1, 0.86], "900 K": [0.97, 0.97, 0.96, 0.82]}, "seebeck_mass_in_electron_masses": {"300 K": [2.2, 2.2, 2.1, 2.2], "600 K": [2.1, 2.1, 2.1, 2.3], "900 K": [2.3, 2.3, 2.3, 2.4]}, "highest_power_factor_over_relaxation_time_1e10_W_per_m_K2_s": {"300 K": 12, "600 K": 33, "900 K": 52}, "doping_at_that_power_factor_per_cm3": {"300 K": 1e+21, "600 K": 1e+21, "900 K": 1e+21}, "seebeck_coefficient_at_that_power_factor_microvolt_per_K": {"300 K": -61, "600 K": -96, "900 K": -113}, "overlap_of_these_bands_eV": 0.15}, "structure": {"cell": {"a": 3.806, "c": 3.869}, "sites": [["Zr", "1a", 0, 0, 0], ["Te", "1d", "1/3", "2/3", 0.5]], "relaxed_in": "r²SCAN", "starting_structure": "a measured one from the Crystallography Open Database"}, "ground_state": {"method": "r²SCAN", "program": "dft", "energy_above_hull_meV_per_atom": 0, "magnetic_order": "none"}, "notes_on_the_results": {"notes": ["The bands are r²SCAN's, corrected by a fit to HSE06's own levels at 116 k-points. Near the edges the fit misses a point that is left out of it by about 17 meV, on average.", "The bands have an overlap of 0.15 eV, against an overlap of 0.14 eV in r²SCAN with spin–orbit coupling. A narrow gap or an overlap can change much with the method, and these results with it.", "Within 0.3 eV of their bottom, the conduction bands have minima at A (one valley), at a point near k = (0.37, 0.25, 0) (6 valleys, with one spin, 0.14 eV higher) and at a point near k = (0.38, 0.24, 0) (6 valleys, with one spin, 0.17 eV higher). Here k is in the reciprocal axes of the conventional cell. Near the valence band's top the fit misses one of HSE06's own levels by 33 meV. Near the conduction band's bottom the fit misses one of HSE06's own levels by 48 meV, so a valley there may be only the fit's, and the electrons' masses and coefficients may be well off. Valleys with a barrier of under 15 meV between them count as one. Where the coupling parts the spins, a valley that is named for a point may lie beside it.", "If the real crystal has a gap, even HSE06 may leave it too narrow or closed, since the structure was relaxed without one, which can move the bonds that set it.", "The undoped crystal's own electrons and holes change the coefficient by 10 μV/K or more up to 10²⁰ per cm³ at 300 K, up to 10²¹ at 600 K and up to 10²¹ at 900 K, and the second set's often at heavier doping and lower temperature too. Those values, of which some even have their sign reversed, hang on the overlap, and on giving electrons and holes the same relaxation time.", "The undoped values hang on the overlap, and the coefficient above all on the assumption that electrons and holes have the same relaxation time.", "The highest power factor is sought among the dopings of 10¹⁷ to 10²¹ per cm³ that give the coefficient the carriers' own sign, and leave the Fermi level within 0.5 eV of the overlap. At 300, 600 and 900 K it is still rising at one of those limits. At 300 and 600 K its coefficient is under 100 μV/K in size, so the carriers' own conduction of heat would leave a poor thermoelectric.", "The remaining notes are on the crystal's structure and ground state.", "The ground state's bands, in r²SCAN, touch or overlap only slightly, and that functional can close a real gap."]}, "run_times": {"this_property": ["r²SCAN+SOC single point with band energies, 7 runs (2 atoms, 11×11×11 k-mesh): from 17 s (bands at 38 k-points) to 37 s (bands at 84 k-points) on 4 vCPUs, summing to 3.0 min.", "Gaussian-process model of a hybrid's correction to the bands, 5 runs: 2 s each on 4 vCPUs (AMD EPYC), summing to 10 s.", "HSE06+SOC single point with band energies, 4 runs (2 atoms, 6×6×6 k-mesh, light settings): from 2.6 min (bands at 20 k-points) to 3.8 min (bands at 28 k-points) on 16 vCPUs (AMD EPYC), summing to 12 min.", "BoltzTraP2, band interpolation and Boltzmann transport (2 atoms, 8 bands, 413 irreducible k-points): 66 s on 4 vCPUs (AMD EPYC).", "BoltzTraP2, band interpolation and search for valleys (2 atoms, 8 bands, 413 irreducible k-points): 55 s on 4 vCPUs (AMD EPYC).", "Together these used 3.6 vCPU-hours."]}}